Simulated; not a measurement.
{"formula": "Fr4TeSe", "space_group": "P4/mmm", "property": "refractive index and optical absorption", "method": {"name": "r²SCAN+rVV10 by independent particles, moved to HSE06's gap, without excitons, local fields, phonons or spin–orbit coupling", "program": "dft", "known_error": "In our tests on 54 crystals with direct gaps over 1.2 eV, it missed the refractive index measured below the gap by 3% on average, while Abbe numbers were about a quarter too high, and absorption near the edge was often only half the measured."}, "notes": ["If p, d or f levels of Te form a band edge, spin–orbit coupling mixes them, which can brighten a weak or forbidden transition, though not one that parity forbids.", "The onsets share the error of HSE06's gap. In our tests on 150 semiconductors to which it gave 1 to 4 eV, HSE06 missed the measured gap by 0.3 eV on average, and was up to about 1 eV too narrow in ionic ones.", "The remaining notes are on the crystal's structure and ground state.", "Nearly all the compounds of Fr from which the hull is built are copies of like elements' compounds, so a missing competing phase is likelier than usual.", "The gap in r²SCAN+rVV10 is typically 20 to 30% too narrow, by our tests."], "caution": "Some of these results are doubtful; see the notes after them.", "values": {"refractive_index_at_long_wavelengths": 1.98, "electronic_permittivity": 3.92, "refractive_index_at_589_nm": 2.13, "birefringence_at_long_wavelengths": 0.007, "birefringence_at_589_nm": 0.009, "abbe_number": null, "onset_of_direct_absorption_at_1_per_μm_eV": 2.68, "onset_above_band_gap_eV": 0.59, "onset_of_direct_absorption_at_10_per_μm_eV": 3.27, "direct_absorption_at_589_nm_per_μm": 0, "efficiency_of_an_ideal_solar_cell_0.5_μm_thick_by_direct_absorption_percent": 7.0}, "structure": {"cell": {"a": 6.161, "c": 8.822}, "sites": [["Fr", "4i", 0, 0.5, 0.2629], ["Te", "1a", 0, 0, 0], ["Se", "1d", 0.5, 0.5, 0.5]], "relaxed_in": "r²SCAN+rVV10", "starting_structure": "a guess, made by putting other elements into another crystal's structure, with its cell estimated from like compounds, by learned potentials and a fit to DFT's volumes"}, "ground_state": {"method": "r²SCAN+rVV10", "program": "dft", "energy_above_hull_meV_per_atom": 28, "magnetic_order": "none"}, "notes_on_the_results": {"notes": ["Every transition is moved up by 0.54 eV, which makes the least direct gap 2.09 eV, as in HSE06. That is also its band gap.", "The transition across r²SCAN+rVV10's least direct gap, at Γ, is weak: its Kane energy 2|p|²/m is 0.01 eV, as a mean over polarisations (0.02 across c and 0.00 along c). That is summed over the 2 transitions within about 0.03 eV of the lowest. The first transition at that point whose mean Kane energy is 1 eV or more lies 0.58 eV higher.", "Direct absorption that is under 1 per μm, but can still matter in a thick piece, begins at the least direct gap of 2.09 eV.", "Up to 9 eV, the mean ε₂, smoothed by 0.1 eV, has peaks of 4.3 at 3.9 eV, 6.9 at 5.0 eV and 3.4 at 7.2 eV.", "The mean index rises by 0.1759 from 656 to 486 nm, for an Abbe number of 6.4, which doesn't count, since the crystal absorbs at or near those wavelengths.", "Sunlight (AM1.5G) offers 12.7 mA/cm² above the band gap of 2.09 eV, of which a film 500 nm thick on a mirror, with no reflection at its front, absorbs 4.3. With only the radiative loss of a perfect absorber with that gap, a film's efficiency would be 7.0%.", "Spin–orbit coupling, which is left out, narrows the least direct gap by 0.08 eV, and may move the onsets by as much."]}, "run_times": {"this_property": ["HSE06 single point with band energies (6 atoms, 32 k-points, bands at 1 k-point): 21 s on 16 vCPUs (Intel Xeon).", "r²SCAN+rVV10 single point with independent-particle optics, 2 runs (6 atoms, 64 k-points): 59 s (1 k-point for the optics, 17 empty bands) and 9.6 min (54 empty bands, k·p interpolation between the k-points) on 4 vCPUs (Intel Xeon).", "Together these used 48 vCPU-minutes."]}}